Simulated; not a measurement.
{"formula": "Nb8Mn", "space_group": "I4/mmm", "property": "magnetic ground state among collinear orders", "method": {"name": "r²SCAN", "program": "dft", "known_error": "On metals of V to Ni other than oxides and halides in our tests, it told rightly whether a magnet has a net moment or is an antiferromagnet in 82 of 96, made strong magnets' net moments 14% too large on average, and gave moments to 13 of 22 that have no magnetic order. Its competing phases and elements may have used any of our builds. Put on one zero, their energies agreed within 0.13 meV per atom in nine of ten, but about one magnetic run in fifty ended in another state."}, "notes": ["The moments are spins alone, and a site's is that within a sphere whose radius is about 0.4 of its atom's shortest bond.", "A label such as Nb1 counts that element's sites, in the structure's order.", "Moments that are too large can reverse the polarisation's sign, as they do in iron.", "In our tests r²SCAN made most magnetic metals' net moments too large, a few by over half. A weak moment can be several times too large, and even a large one may not be real."], "caution": "Some of these results are doubtful; see the notes after them.", "values": {"magnetic_order": "ferromagnetic", "kind_of_order_is_decided_in_this_method": true, "net_moment_μB_per_formula_unit": 1.73, "magnetisation_T": 0.13, "site_moments_μB": {"Nb1": -0.27, "Mn": 3.16}, "spin_polarisation_at_fermi_level_percent": -20, "list_of_orders": [{"order": "parallel spins", "energy_meV_per_magnetic_atom": 0}, {"order": "spins opposed in none of the Mn–Mn pairs at 3.32 Å and half at 7.09 Å", "energy_meV_per_magnetic_atom": 9.2}, {"order": "spins opposed in none of the Mn–Mn pairs at 3.32 Å and 3/4 at 7.09 Å", "energy_meV_per_magnetic_atom": 14.0}, {"order": "spins opposed in none of the Mn–Mn pairs at 3.32 Å and all at 7.09 Å", "energy_meV_per_magnetic_atom": 14.8}, {"order": "spins opposed in all of the Mn–Mn pairs at 3.32 Å and half at 7.09 Å", "energy_meV_per_magnetic_atom": 143}]}, "structure": {"cell": {"a": 9.755, "c": 3.317}, "sites": [["Nb", "8h", 0.3352, 0.3352, 0], ["Nb", "8i", 0.3293, 0, 0], ["Mn", "2a", 0, 0, 0]], "relaxed_in": "r²SCAN", "starting_structure": "a calculated one from the Alexandria database"}, "ground_state": {"method": "r²SCAN", "program": "dft", "energy_above_hull_meV_per_atom": 26}, "notes_on_the_results": {"notes": ["By their coarse meshes of k-points, the list's energies can be several meV off.", "The polarisation is averaged over about 0.1 eV, and is negative since it favours the minority spin.", "The opposed moments on Nb are too small to count in the order's name, and over 0.5 μB they would make it ferrimagnetic.", "This is the lowest state found from seven collinear starts. The list's distances and energies, per Mn, are from rougher runs with fewer k-points, on the structure relaxed from parallel spins. With the two compared states relaxed and with the full k-points, the best other state lies 8.6 meV per Mn higher. The list leaves out further states, from +99 up."]}}